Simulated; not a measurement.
{"formula": "CoSc7I12", "space_group": "R-3", "property": "band gap under pressure", "method": {"name": "r²SCAN+rVV10, from cells of slightly less and more volume with the shape and atoms relaxed, at 0 K", "program": "dft", "known_error": "In our tests of r²SCAN on nine mostly stiff crystals without moments, the gap's dE/d ln V was on average 1.0 eV from the measured one and its dE/dP 7 meV per GPa, though a soft crystal's error per GPa can be many times that."}, "notes": ["The slopes leave out spin–orbit coupling, which can change them."], "caution": "The crystal's structure or ground state is in some doubt; see the notes after the results.", "values": {"gap_slope_with_pressure_meV_per_GPa": -63.7, "gap_slope_with_log_volume_eV": 1.46, "least_direct_gap_slope_with_log_volume_eV": 1.26, "hydrostatic_bulk_modulus_GPa": 22.9}, "structure": {"cell": {"a": 14.811, "c": 10.218}, "sites": [["Co", "3a", 0, 0, 0], ["Sc", "3b", 0, 0, 0.5], ["Sc", "18f", 0.0426, 0.1513, 0.8673], ["I", "18f", 0.0216, 0.5877, 0.6611], ["I", "18f", 0.0513, 0.1779, 0.3359]], "relaxed_in": "r²SCAN+rVV10", "starting_structure": "a calculated one from the Materials Project"}, "ground_state": {"method": "r²SCAN+rVV10", "program": "dft", "energy_above_hull_meV_per_atom": 0, "band_gap_eV": 0.32, "band_gap_with_spin_orbit_eV": 0.32, "magnetic_order": "none"}, "notes_on_the_results": {"notes": ["With 1% less and more volume (steps of 0.01 in ln V), and the shape and atoms relaxed, the pressure changes by +0.24 and −0.22 GPa, which is a bulk modulus of 22.9 GPa. Each 1% of volume changes a by 0.35% and c by 0.30%.", "The r²SCAN+rVV10 gap changes by −15 meV when squeezed and by +14 meV when stretched, so dE/d ln V is 1.46 eV and dE/dP is −63.7 meV per GPa.", "The least direct gap changes by −13 meV when squeezed and by +13 meV when stretched, so its dE/d ln V is 1.26 eV and its dE/dP is −55.1 meV per GPa.", "The remaining notes are on the crystal's structure and ground state.", "The ground state's band edges weren't searched for again with spin–orbit coupling, so its gap with that may be too wide.", "In r²SCAN+rVV10, a gap as narrow as this crystal's is often half the real one, or less."]}, "run_times": {"this_property": ["r²SCAN+rVV10 relaxation in a fixed cell, 7 runs (20 atoms, 4×4×4 k-mesh): from 22 s (1 step) to 53 s (5 steps) on 16 vCPUs (Intel Xeon), summing to 4.1 min.", "r²SCAN+rVV10 single point with band energies, 3 runs (20 atoms, 54 k-points, bands at 17 k-points): 16 to 24 s each on 16 vCPUs (Intel Xeon), summing to 58 s.", "Together these used 81 vCPU-minutes."]}}